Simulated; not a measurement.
{"formula": "LaYO3", "space_group": "Pnma", "property": "point defect", "of": {"defect": "Y vacancy"}, "method": {"name": "HSE06 supercell at one k-point, with the atoms relaxed from where r²SCAN left them after a search in PBEsol, and corrected for its size", "program": "VASP 6.6.1, with our DFT code for the band gap and the permittivities, and pydefect 0.10.1 for the correction", "known_error": "This sort of defect wasn't checked systematically, but donors' levels deeper than 0.1 eV were 0.3 eV from measured ones on average, and anion vacancies' 0.5 eV; those tests had no relaxation in the hybrid."}, "notes": ["Charges from +3 to −3 were calculated, in a supercell of 80 atoms whose images lie 11.8 Å apart. There, at one mean-value k-point, away from Γ, VASP relaxed 54 defect structures with PBEsol, and then, with r²SCAN, the best at each charge that the defect held. A relaxation stops, often at its first step in the second functional, once it is predicted to gain under 4 meV more in the first or 8 meV in the second, and that gain is counted. One that runs out of steps may have up to 50 meV left. The size correction (after Kumagai and Oba) uses a static permittivity of 29 to 58 by axis.", "Only the nearest neighbours are listed, so longer bonds may be left out.", "The remaining notes are on the crystal's structure and ground state.", "The gap in r²SCAN is typically 20 to 30% too narrow, by our tests."], "caution": "Some of these results are doubtful; see the notes after them.", "values": {"host_band_gap_eV": 6.33, "further_charges_may_be_stable": true}, "structure": {"cell": {"a": 6.089, "b": 8.526, "c": 5.884}, "sites": [["La", "4c", 0.049, 0.25, 0.4843], ["Y", "4a", 0, 0, 0], ["O", "4c", 0.4405, 0.25, 0.6296], ["O", "8d", 0.1937, 0.569, 0.692]], "relaxed_in": "r²SCAN", "starting_structure": "a calculated one from the Materials Project"}, "ground_state": {"method": "r²SCAN", "program": "our DFT code", "energy_above_hull_meV_per_atom": 16, "magnetic_order": "none"}, "notes_on_the_results": {"notes": ["VASP then relaxed the perfect cell and eight of the defect's structures in HSE06, on the same lattice. The perfect cell's atoms moved by up to 0.02 Å, which gained 0.00 eV, and the defect's structures were given the same moves beforehand. The valence-band top is the perfect cell's highest level, moved by r²SCAN's step from its k-point to the true top. The gap of 6.33 eV is HSE06's by our DFT code on r²SCAN's structure, plus the 0.02 eV by which relaxing widened it at the cell's k-point.", "With r²SCAN, VASP also ran the states that are stable or nearly so in a larger supercell, of 200 atoms whose images lie 15.8 Å apart, but not every run there finished and came to rest. So they all keep the first cell's energies.", "As the Fermi level rises through the gap, the defect's charge goes from +3 to +1, then 0, then −3. (+3/+1) lies 0.95 eV above the valence-band top and 5.38 eV below the conduction-band bottom. It takes more than one electron at once, but there the charge +2 lies 0.08 eV higher, so near that a negative U isn't shown. (+1/0) lies 1.36 eV above the valence-band top and 4.97 eV below the conduction-band bottom. (0/−3) lies 1.45 eV above the valence-band top and 4.88 eV below the conduction-band bottom. It takes more than one electron at once (negative U), and there the charge −1 lies 0.03 eV higher and −2 lies 0.34 eV higher.", "Counting from the valence-band top, the study from r²SCAN's energies, in HSE06's gap of 6.31 eV on r²SCAN's structure, has (+3/+2) at 0.81 eV; (+2/+1) at 0.93 eV; (+1/0) at 1.31 eV; (0/−3) at 1.36 eV.", "At a charge of −3, its 6 nearest O (at first 2.24 to 2.29 Å away) move about 0.2 Å outwards. At a charge of 0, with one unpaired electron and 95% of the atoms' spin on two O, one O atom nearby moves 1.3 Å, and then has 1 O at 1.32 Å. At a charge of +1, one O atom nearby moves 2.0 Å, and then has 2 O at 1.44 Å. At a charge of +3, one O atom nearby moves 2.6 Å, into the empty site, and then has 2 O at 1.40 to 1.45 Å, while one other O atom moves 2.0 Å, and 4 atoms have between them formed 3 O–O bonds of 1.40 to 1.45 Å.", "At a charge of −1 it can rearrange, but the best such structure that was found misses being stable by 0.03 eV where it comes nearest: one O atom nearby moves 1.7 Å, and then has 1 O at 1.47 Å.", "The defect's own relaxation in HSE06 gained 0.10 eV at +3, 0.17 eV at +2, 0.07 eV at +1, 0.13 eV at 0, 0.06 eV at −1, 0.04 eV at −2 and 0.03 eV at −3.", "The following capture's numbers are only for information, and aren't settled, since one of its two states isn't counted as stable. At a charge of 0 the defect can capture an electron from the conduction-band bottom, which frees 4.85 eV. The atoms then move, by 4.7 amu^½ Å in mass-weighted distance, and give 1.71 eV to phonons, so the emission peaks at 3.14 eV. Of that relaxation, 0.39 eV is the correction for the cell's size, mostly for the ions' polarisation beyond it. The motion and its forces are only those within the cell. By the forces that set off that motion, the phonons' mean energy is 93 meV, and so the Huang–Rhys factor is 18. That makes the band 0.94 eV wide at half its height in the cold, and 0.96 eV at 300 K. The two states' parabolas cross 1.4 eV up, which is the classical barrier to capture without light. Any error in HSE06's gap passes into these energies. This capture is at the level (0/−1), 1.48 eV above the valence-band top and 4.85 eV below the conduction-band bottom. That isn't among the levels above, since the state at a charge of −1 misses being stable by 0.03 eV where it comes nearest. In that state, one O atom nearby moves 1.7 Å, and then has 1 O at 1.47 Å.", "At a charge of +3, +1 and 0 at least one starting structure didn't settle, or rearranged the whole cell, and is left out. At a charge of −1 or above, the vacancy's holes can bond the anions around it in many ways. So further starting structures brought those anions together, or moved one towards the empty site. The most promising new structures, if any, were also relaxed in r²SCAN, and count where it finds them clearly lower. A still lower one isn't ruled out. Much of the conduction-band bottom lies on La, whose 4f levels r²SCAN misplaces, so the defect's levels are less sure than usual.", "HSE06 often makes so wide a gap too narrow, by a few tenths of an eV or, in the widest, by over 2 eV, so levels may lie further from one edge or both than is given, and one just inside the true gap may be missed."]}, "run_times": {"this_property": ["Our DFT code, r²SCAN single point (20 atoms, 36 k-points): 6 s on 4 vCPUs (AMD EPYC 9R45).", "Our DFT code, HSE06 single point with band energies (20 atoms, 24 k-points, bands at 8 k-points): 1.9 min on 16 vCPUs (AMD EPYC).", "Our DFT code, r²SCAN single point with band energies (20 atoms, 64 k-points, bands at 4 k-points): 11 s on 4 vCPUs (AMD EPYC).", "Our DFT code, r²SCAN DFPT Γ-point phonons, permittivity and Born charges with their ground state (20 atoms, 36 k-points, further k-points of its own for the field's response): 5 s on one H100 GPU.", "pydefect, finite-size charge corrections, 80 runs: 2 to 5 s each on 4 vCPUs, summing to 3.2 min.", "Its runs, timed or not, include those on the perfect crystal, and the semilocal search for the defect's structures."]}}